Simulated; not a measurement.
{"formula": "CoNi2Pt", "space_group": "Cm", "property": "relaxed structure and formation energy", "method": {"name": "r²SCAN", "program": "dft", "known_error": "On magnetic metals in our tests, it missed measured formation enthalpies by 0.08 eV per atom and volumes by 2% on average. Its competing phases and elements may have used any of our builds. Put on one zero, their energies agreed within 0.13 meV per atom in nine of ten, but about one magnetic run in fifty ended in another state."}, "notes": ["A learned potential took the relaxation's first steps, and DFT finished it. No distortion of lower symmetry was looked for, except any that an order of spins or orbitals brings, so the crystal may be unstable against one.", "The values with spin–orbit coupling rest on a further run, with no atom moved and the spins started along c. All the others leave it out.", "The hull is built from a list of measured and predicted phases of these elements, in the same method. Most of those were relaxed by a learned potential and then loosely by DFT, which in a few left the potential's cell as it was.", "In our tests the cohesive energies of 22 transition metals missed by 0.4 eV per atom on average, and a compound carries its elements' errors in proportion.", "The states at the Fermi level are averaged over about 0.1 eV.", "A label such as Ni1 counts that element's sites, in the structure's order.", "The formation energy is relative to ferromagnetic fcc Co (lower in r²SCAN than its usual form), ferromagnetic fcc Ni and fcc Pt.", "r²SCAN puts the magnetic metals Cr, Fe and Co too low in energy beside many of their compounds, so one that has been made can seem unstable, most of all where that element is among its competing phases. In our tests, the formation energies of CoSb, Co₂P, Zr₂Co, HfCo₂, FeGe, FeSi and Cr₃Si lay about 0.1 to 0.2 eV per atom above measured ones, but those of Pt's alloys with Cr or Fe (CrPt₃, FePt, FePt₃ and Fe₃Pt) lay about as far below.", "r²SCAN can give a metal moments that are too large, or that the real one lacks, and can choose the wrong order."], "caution": "Some of these results are doubtful; see the notes after them.", "values": {"formation_energy_eV_per_atom": -0.05, "energy_above_hull_meV_per_atom": 54, "cohesive_energy_eV_per_atom": 4.98, "band_gap_eV": 0.0, "states_at_fermi_level_per_eV_per_atom": 0.99, "unenhanced_sommerfeld_coefficient_mJ_per_K2_per_mol_of_atoms": 2.33, "density_g_per_cm3": 12.84, "volume_Å3_per_atom": 12.01, "magnetic_order": "ferromagnetic", "kind_of_order_is_decided_in_this_method": true, "net_moment_μB_per_formula_unit": 3.76, "formation_energy_with_spin_orbit_eV_per_atom": -0.049, "band_gap_with_spin_orbit_eV": 0.0, "states_at_fermi_level_with_spin_orbit_per_eV_per_atom": 0.99, "dimensions_of_bonding": 3, "is_polar": true, "nearest_neighbours_Å": {"Co–Ni": 2.48, "Ni–Ni": 2.53, "Ni–Pt": 2.56}, "neighbours": {"Co": "7 Ni at 2.48 to 2.66 Å, 3 Pt (1 at 2.57 and 2 at 2.59 Å) and 2 Co at 2.61 Å [cuboctahedron]", "Ni1": "5 Ni (3 at 2.53 and 2 at 2.61 Å), 3 Co (2 at 2.54 and 1 at 2.55 Å) and 4 Pt (2 at 2.56 and 2 at 2.58 Å) [cuboctahedron]", "Ni2": "4 Co (2 at 2.48 and 2 at 2.66 Å), 5 Ni (3 at 2.53 and 2 at 2.61 Å) and 3 Pt (1 at 2.57 and 2 at 2.60 Å) [cuboctahedron]", "Pt": "7 Ni at 2.56 to 2.60 Å, 3 Co (1 at 2.57 and 2 at 2.59 Å) and 2 Pt at 2.61 Å [cuboctahedron]"}, "lowest_mixture_of_other_formulas": [{"formula": "Ni3Pt", "space_group": "Pm-3m", "share_of_atoms": 0.5, "formation_energy_eV_per_atom": -0.09, "structure_is_from": "the Materials Project"}, {"formula": "Co2NiPt", "space_group": "Cmcm", "share_of_atoms": 0.5, "formation_energy_eV_per_atom": -0.117, "structure_is_from": "our own calculations"}], "energy_above_that_mixture_meV_per_atom": 54}, "structure": {"cell": {"a": 8.457, "b": 2.614, "c": 4.418, "beta": 100.3}, "sites": [["Co", "2a", 0, 0, 0], ["Ni", "2a", 0.2522, 0, 0.7582], ["Ni", "2a", 0.5043, 0, 0.5249], ["Pt", "2a", 0.7519, 0, 0.2604]], "relaxed_in": "r²SCAN", "before_relaxation": {"source": "a calculated one from the Alexandria database", "space_group": "Cm", "cell": {"a": 8.542, "b": 2.64, "c": 4.441, "beta": 100.71}, "sites": [["Co", "2a", 0, 0, 0], ["Ni", "2a", 0.2533, 0, 0.7605], ["Ni", "2a", 0.505, 0, 0.5244], ["Pt", "2a", 0.7519, 0, 0.2588]]}}, "notes_on_the_results": {"notes": ["Another structure of this formula, one from Alexandria in space group I-4m2, lies 35 meV per atom below the crystal. That structure has a formation energy of −0.085 eV per atom and 12.0 Å³ per atom, and is listed with 4 atoms in its primitive cell. On its own mesh of k-points, that structure's gap is zero in r²SCAN."]}, "run_times": {"relaxation_and_ground_state": ["The learned potential PET-OMat, first guess at the structure, which DFT may not use (4 atoms): 10 s on 4 vCPUs (AMD EPYC).", "r²SCAN single point, 19 runs: from 13 s (4 atoms, 192 k-points, spin-polarised) to 2.5 min (8 atoms, 384 k-points, spin-polarised, light settings) on 4 vCPUs (Intel Xeon), summing to 19 min.", "r²SCAN single point, 5 runs (8 atoms, spin-polarised): from 19 s (378 k-points, light settings) to 60 s (960 k-points) on 16 vCPUs (Intel Xeon), summing to 3.5 min.", "r²SCAN relaxation, 4 runs (spin-polarised): from 18 s (4 atoms, 900 k-points, 5 steps) to 91 s (4 atoms, 5,184 k-points, 6 steps) on 16 vCPUs (Intel Xeon), summing to 3.2 min.", "r²SCAN single point, 2 runs (8 atoms, spin-polarised, light settings): 65 s (378 k-points) and 85 s (384 k-points) on 16 vCPUs (Intel Xeon).", "r²SCAN single point with band energies, 2 runs (4 atoms, 5,184 k-points, bands at 574 k-points, spin-polarised): 84 s each on 16 vCPUs (Intel Xeon).", "r²SCAN single point with density of states (4 atoms, 3,430 k-points, spin-polarised): 79 s on 16 vCPUs (Intel Xeon).", "r²SCAN+SOC single point with density of states (4 atoms, 3,430 k-points): 4.6 min on 16 vCPUs (Intel Xeon).", "Together these used 6.0 vCPU-hours."]}}